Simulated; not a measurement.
{"formula": "YWN3", "space_group": "Pmc2_1", "property": "spin–orbit splittings at the band edges", "method": {"name": "r²SCAN with spin–orbit coupling", "program": "dft", "known_error": "In our tests on 11 semiconductors with no atom heavier than tellurium, r²SCAN's split-off energies were typically 5% under the measured ones (in Carrier and Wei, arXiv:cond-mat/0403409), while its gaps are usually too narrow, and its spin splittings have had only one test against measurement (Sakano et al., arXiv:1205.3005)."}, "notes": ["The bands, and so the gap, were made self-consistent with spin–orbit coupling, with no atom moved.", "Coordinates of k are in the reciprocal axes of the conventional cell.", "The remaining notes are on the crystal's structure and ground state.", "The gap in r²SCAN is typically 20 to 30% too narrow, by our tests.", "With spin–orbit coupling a gap in r²SCAN is usually too narrow, so it needn't be nearer the real one than the gap without."], "caution": "The crystal's structure or ground state is in some doubt; see the notes after the results.", "structure": {"cell": {"a": 3.576, "b": 5.96, "c": 6.075}, "sites": [["Y", "2a", 0, 0.1538, 0], ["W", "2b", 0.5, 0.3088, 0.4706], ["N", "2a", 0, 0.2293, 0.373], ["N", "2b", 0.5, 0.1043, 0.7016], ["N", "2b", 0.5, 0.4162, 0.0949]], "relaxed_in": "r²SCAN", "starting_structure": "a calculated one from the Materials Project"}, "values": {"r²SCAN_gap_without_the_coupling_eV": 1.92, "r²SCAN_gap_with_the_coupling_eV": 1.7, "valence_top_at": "zone-boundary point k = (0, 0.5, 0)", "conduction_bottom_at": "near k = (0.5, 0.36, 0)", "valence_spin_splitting_meV": 0, "valence_spin_splitting_coefficient_α_eV_Å": 0.06, "conduction_spin_splitting_meV": 400}, "ground_state": {"method": "r²SCAN", "program": "dft", "energy_above_hull_meV_per_atom": 37, "magnetic_order": "none"}, "notes_on_the_results": {"notes": ["Without the coupling, neither edge is a threefold level that lies clear of the other bands, so no split-off energy is given.", "Spins at the valence edge: the band's two branches lie within 1 meV of each other. Near the zone-boundary point k = (0, 0.5, 0) they part by 2αk, with a linear coefficient α of 0.06 eV Å along [1 0 0], under 0.05 along [0 1 0], and next to nothing at right angles to both. The spins turn the opposite way to k as k goes round the point, in Dresselhaus's pattern. Their component along any one axis makes up at most 78% of their squared length, with each direction of k weighted by its splitting squared. Rashba's pattern makes up 9% of the spins' squared length, with the same weights.", "Spins at the conduction edge: the band's two branches lie 400 meV apart. The edge lies 0.143 Å⁻¹ from the zone-boundary point k = (0.5, 0.5, 0), where time reversal makes them meet, and 215 meV lower than the band there. The mean of the two branches is lower at the edge too, and without the coupling the edge already lies 0.18 Å⁻¹ from that point. So it has been moved by something besides the splitting, and no linear coefficient describes it. Close to that point the band's branches part by 2αk, with α of 2.66 eV Å along [0 1 0] and next to nothing across it, which doesn't count as the edge's.", "The remaining notes are on the crystal's structure and ground state.", "The crystal lies 37 meV per atom above another structure of this formula, one from our own calculations in space group Pnma."]}, "run_times": {"this_property": ["r²SCAN+SOC single point with band energies (10 atoms, 72 k-points, with a search for the band edges over many further k-points): 17 s on 16 vCPUs (AMD EPYC)."]}}